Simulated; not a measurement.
{"material": "amorphous Ti₃₀Mg₂₈Zr₂₃N₁₉", "nominal_atomic_percent": {"Mg": 28.0, "N": 19.0, "Ti": 30.0, "Zr": 23.0}, "how_its_cells_were_made": "The learned potential PET-MAD-S 1.6 cooled 6 melts of about 100 atoms (starting temperature 2900 to 3400 K) at 64 to 580 K/ps, with its pressure corrected to DFT's, to 45% of their starting temperature, and then to 300 K in a few ps. VASP, in r²SCAN at one k-point, without spin, then relaxed each glass's atoms and volume at 0 K. Springs keep nitrogen atoms from pairing while a cell is hot, so a real melt might lose that nitrogen as gas. So fast a quench leaves more disorder than a real glass has, and the composition may really crystallise or unmix.", "cell": "Number 4 of 6. One cell's values scatter about the glass's.", "atoms_in_the_cell": {"Mg": 29, "N": 20, "Ti": 31, "Zr": 24}, "structure": {"method": "A learned potential's quench, relaxed in r²SCAN by VASP.", "cubic_cell_side_angstrom": 12.226, "positions_angstrom": {"Mg": [[8.29, 10.53, 10.25], [7.88, 1.07, 11.39], [3.78, 4.77, 5.3], [6.98, 0.65, 8.72], [3.62, 1.82, 5.7], [8.11, 7.18, 10.55], [5.35, 7.69, 10.35], [9.72, 5.9, 0.61], [4.57, 1.8, 10.33], [3.98, 11.32, 5.32], [3.53, 9.2, 7.75], [11.02, 9.29, 2.99], [1.47, 5.52, 3.36], [6.26, 6.03, 0.4], [9.03, 2.91, 1.02], [3.29, 8.5, 4.66], [7.63, 4.98, 2.71], [7.39, 1.01, 2.38], [3.43, 6.69, 0.37], [6.51, 4.01, 10.07], [11.44, 3.64, 2.42], [3.47, 0.31, 8.12], [9.24, 3.44, 10.2], [9.72, 8.22, 8.42], [1.19, 2.39, 4.07], [5.07, 10.64, 9.86], [8.62, 10.83, 7.28], [6.09, 3.09, 7.23], [1.08, 10.76, 7.01]], "N": [[1.28, 3.3, 8.07], [8.22, 6.43, 4.17], [10.91, 11.13, 4.32], [4.87, 9.87, 1.25], [11.91, 10.41, 11.2], [5.16, 0.8, 4.42], [11.05, 1.96, 7.03], [1.94, 11.98, 2.02], [3.21, 5.51, 8.83], [4.34, 4.78, 0.41], [5.95, 8.67, 3.85], [7.51, 2.79, 5.68], [7.08, 6.33, 6.7], [0.75, 6.86, 10.09], [1.72, 4.12, 11.18], [10.74, 11.25, 7.38], [0.66, 6.41, 6.96], [0.21, 7.31, 3.41], [9.87, 4.55, 8.48], [4.26, 3.09, 2.5]], "Ti": [[10.87, 9.85, 5.94], [0.72, 10.65, 0.83], [2.65, 6.54, 7.11], [11.08, 3.3, 5.43], [3.28, 9.43, 12.07], [0.45, 7.9, 8.29], [8.92, 2.44, 4.24], [11.49, 3.4, 8.41], [3.66, 4.63, 10.71], [4.43, 5.06, 2.42], [8.84, 11.03, 4.08], [0.88, 1.69, 6.92], [1.26, 5.01, 9.31], [1.0, 4.5, 6.28], [3.17, 10.44, 2.22], [8.1, 4.82, 5.52], [11.25, 10.36, 9.19], [10.9, 5.8, 6.99], [4.91, 8.17, 2.27], [8.82, 7.6, 5.8], [1.36, 8.17, 2.02], [0.56, 8.56, 11.15], [3.25, 3.66, 7.91], [2.73, 7.28, 9.82], [2.78, 0.27, 0.08], [0.74, 1.21, 1.4], [6.89, 9.59, 5.38], [0.45, 7.69, 5.27], [10.61, 0.39, 5.81], [9.04, 2.92, 7.2], [8.3, 5.66, 8.1]], "Zr": [[5.88, 2.93, 4.06], [6.69, 8.37, 7.7], [11.85, 3.46, 11.67], [5.92, 10.79, 3.14], [6.9, 0.61, 5.65], [2.52, 3.39, 0.93], [5.28, 5.83, 8.04], [3.71, 1.05, 2.75], [5.62, 2.94, 0.73], [6.06, 6.77, 4.85], [8.53, 10.91, 1.21], [10.48, 6.17, 3.82], [11.16, 0.19, 11.5], [1.57, 2.11, 10.05], [10.35, 9.01, 12.15], [8.01, 8.2, 2.85], [0.66, 5.96, 12.22], [6.64, 9.14, 0.21], [10.67, 0.51, 2.62], [10.87, 6.04, 9.95], [1.68, 10.93, 10.16], [0.85, 11.44, 3.94], [10.28, 0.73, 8.73], [5.41, 11.82, 0.39]]}}, "density": {"method": "The volume that VASP's r²SCAN gave after the learned potential's quench.", "known_error": "Against 31 measured amorphous metals it was 3% high on average, and its root-mean-square error in a change was 9%.", "g_per_cm3": 4.23}, "resistivity": {"method": "Calculated by the Kubo–Greenwood formula, in r²SCAN without spin, by our plane-wave PAW DFT code, at 500 eV on a shifted 3×3×3 mesh. The formula's delta function is broadened to a half-width of 0.1 eV at 1/e of its height. The conductivity is averaged over the axes. The structure is VASP's relaxed one, with no thermal motion, so the temperature enters only by the Fermi function. Spin–orbit coupling, localisation beyond the cell, and a real sample's impurities, voids and surfaces are left out.", "known_error": "It narrowly missed our bar on 93 measured amorphous metals with under 40% of Mn, Fe and Co. It was about 10% low on average, and the root-mean-square error of the logarithm was 26% (32% among films), against 53% for one constant. By a split made afterwards, the 71 that are based on transition metals give 21% against 28%, with 83% of clearly different pairs in the right order, where our bar is 85%. All ten that measure over 300 µΩ cm came out at 0.4 to 0.7 of that. Only one of the 93 held nitrogen, and none was a boride or phosphide of an early transition metal.", "cautions": ["Some of these results are doubtful; see the notes after them."], "at_300_k_microohm_cm": 229.0, "at_other_broadenings_microohm_cm": {"0.05 eV": 230.0, "0.2 eV": 224.0, "0.4 eV": 211.0}, "notes_on_the_results": {"cautions": ["In this cell, Bragg reflections are stronger than in most of our glasses, and such partial order can lower the resistivity.", "The ten checked alloys that were calculated at over 200 µΩ cm came out at 0.5 to 1.4 of their measured values, and mostly too low."]}}, "density_of_states": {"method": "Our sums over the same levels, in r²SCAN without spin, by our plane-wave PAW DFT code, each broadened by exp(−x²/s²) with s = 0.15 eV, and counting both spins.", "known_error": "It wasn't checked against measurements. A measured Sommerfeld coefficient is larger than the bare one, by the electrons' coupling to vibrations and spins.", "at_the_fermi_level_per_ev_and_atom": 0.67}, "run_times": ["r²SCAN ground state and Kubo–Greenwood sums in our DFT code (104 atoms): 272 s on 16 vCPUs (AMD EPYC)."]}